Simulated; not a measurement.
{"formula": "SrCo(SeO4)2", "space_group": "R-3", "property": "orbital make-up of the electronic states", "method": {"name": "r²SCAN+U (U = 2.3 eV on Co), with Löwdin's projections of the states", "program": "our DFT code", "known_error": "In our tests on eleven compounds of Cr to Ni, VASP's U, which acts on other orbitals than our DFT code's, gave the d states 1 to 9 points more of the valence edge, in one made the lowest empty state another band's, and moved the d states' centre up by up to 0.4 eV and the anion's p down by up to 0.6 in the five where those were compared, while another choice of orbitals often changes a share by 10 to 60% of itself."}, "notes": ["Our DFT code projects the states on free atoms' orbitals, made orthogonal by Löwdin's method, and our own script averages over energy, so counts and shares are approximate.", "A shell's centre is the mean energy of the middle 80% of its filled states, over all its element's atoms, and its marks are the means around their 10% and 90% points. Its count includes its share of the bonds, so a formally empty shell has one too.", "What a shell has below the lowest energy that is counted, as in the 2s bands of N, O and F, is left out, so its count can be short.", "Energies are from the valence-band top, and states are counted down to −12 eV. A shell may have gaps between its marks, so its centre is a mean and needn't be a level. Weight in a distant band can pull a mark far out, and the centre too.", "The U lowers the filled states of the shell that it acts on and raises the empty ones, so these figures depend on its size.", "The shares of the highest filled and the lowest empty state are means over any states that are degenerate with them. Those within 0.3 eV can differ, since a flatter band nearby can outweigh that state.", "The empty d shell of Sr is projected on for the shares, and not for the counts.", "The d shell of Sr is wide enough to take in part of the neighbours' states, so its weight in the filled states can be too high.", "These states are calculated without spin–orbit coupling, which would split Se 4p.", "The remaining notes are on the crystal's structure and ground state.", "In our tests on oxides, the gap in r²SCAN with a U missed measured ones by 0.5 eV on average, and was about as often too wide as too narrow.", "r²SCAN+U can choose the wrong magnetic order, or give one to a crystal that really has none."], "caution": "Some of these results are doubtful; see the notes after them.", "values": {"filled_shells": {"Co 3d": {"electrons_per_atom": 7.2, "centre_eV": -2.18, "lower_mark_eV": -4.8, "upper_mark_eV": -0.2}, "Se 4p": {"electrons_per_atom": 1.4, "centre_eV": -6.14, "lower_mark_eV": -6.9, "upper_mark_eV": -3.9}, "O 2p": {"electrons_per_atom": 4.9, "centre_eV": -3.05, "lower_mark_eV": -6.7, "upper_mark_eV": -1.1}}, "shares_within_0.3_eV_of_the_valence_band_top_percent": {"Co 3d": 78, "O 2p": 19, "Se 4p": 1, "the rest": 1}, "shares_within_0.3_eV_of_the_conduction_band_bottom_percent": {"O 2p": 31, "Co 3d": 4, "Se 4p": 1, "Sr 4d": 1, "the rest": 63}, "shares_of_the_highest_filled_state_percent": {"Co 3d": 71, "O 2p": 27, "the rest": 1}, "shares_of_the_lowest_empty_state_percent": {"O 2p": 28, "Se 4p": 1, "Sr 4d": 1, "the rest": 70}, "other_spins_edge_below_the_valence_band_top_eV": 0.32, "other_spins_edge_above_the_conduction_band_bottom_eV": 0.08, "top_and_bottom_have_opposite_spins": true}, "structure": {"cell": {"a": 4.963, "c": 21.615}, "sites": [["Sr", "3a", 0, 0, 0], ["Co", "3b", 0, 0, 0.5], ["Se", "6c", 0, 0, 0.2451], ["O", "6c", 0, 0, 0.3214], ["O", "18f", -0.0013, 0.3191, 0.224]], "relaxed_in": "r²SCAN+U (U = 2.3 eV on Co)", "starting_structure": "a calculated one from the Alexandria database"}, "ground_state": {"method": "r²SCAN+U", "program": "our DFT code", "energy_above_hull_meV_per_atom": 51, "magnetic_order": "ferromagnetic", "kind_of_order_is_decided_in_this_method": false}, "notes_on_the_results": {"notes": ["The rest of the states lies in shells that aren't named, such as most elements' outer s, or in no orbital, as between the atoms. At the conduction-band bottom it is so large that the named shells are a poor description. Most metals' empty p shells aren't projected on, so their neighbours' counts and shares take in part of that weight.", "The remaining notes are on the crystal's structure and ground state.", "The magnetic order is undecided, since the lowest states are too close to rank with confidence.", "The electrons with a U may settle in several states, and this is the lowest that a search found in this cell."]}, "run_times": {"this_property": ["Our DFT code, r²SCAN+U single point with density of states, 2 runs (12 atoms, 6×6×6 k-mesh, 13×13×13 k-mesh for the density of states, spin-polarised): 54 s each on 16 vCPUs (AMD EPYC).", "Of these, the runs added for the analysis of the shells (methods run: r²SCAN+U) used 14 vCPU-minutes.", "Of these, the runs added for the analysis of the band edges (methods run: r²SCAN+U) used 14 vCPU-minutes.", "A calculation may also rest on runs that weren't added for it."]}}